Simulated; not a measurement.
{"formula": "C11H9BrO4", "space_group": "P2_1", "property": "effective masses", "method": {"name": "r²SCAN+rVV10 without spin–orbit coupling or phonons, as the bare bands' conductivity masses, averaged over each edge's carriers at 300 K", "program": "The DFT code and BoltzTraP2 26.3.1"}, "notes": ["A carrier's mass is the harmonic mean over directions.", "The distance to the next band is the least at one k-point, among the states within 0.1 eV of the edge.", "Values are capped at 50 mₑ. A heavier mass is only rough, and the interpolation's noise can make it far too light.", "Coordinates of k are in the reciprocal axes of the conventional cell.", "The remaining notes are on the crystal's structure and ground state.", "In a crystal of molecules, the gap in r²SCAN+rVV10 was typically 35 to 45% narrower than by G₀W₀ in our tests."], "caution": "Some of these results are doubtful; see the notes after them.", "values": {"electron_mass_mₑ": 6.5, "electron_masses_by_direction_mₑ": {"along a": 2.5, "along b": 19, "normal to the ab plane": "over 50"}, "electron_density_of_states_mass_mₑ": 6.9, "effective_density_of_conduction_states_at_300_K_per_cm3": 4.5e+20, "conduction_bottom_at": "Γ", "distance_to_the_next_conduction_band_eV": 0.0, "hole_mass_mₑ": 7.5, "hole_masses_by_direction_mₑ": {"along a": 2.9, "along b": 18, "normal to the ab plane": "over 50"}, "hole_density_of_states_mass_mₑ": 6.9, "effective_density_of_valence_states_at_300_K_per_cm3": 4.6e+20, "valence_top_at": "zone-boundary point k = (0, 0, 0.5)", "distance_to_the_next_valence_band_eV": 0.0}, "structure": {"cell": {"a": 3.79, "b": 11.102, "c": 11.752, "beta": 95.9}, "sites": [["C", "2a", 0.0257, 0, 0.3398], ["C", "2a", 0.066, 0.5988, 0.5989], ["C", "2a", 0.0713, 0.1035, 0.5154], ["C", "2a", 0.1116, 0.8661, 0.2033], ["C", "2a", 0.2385, 0.9086, 0.3901], ["C", "2a", 0.284, 0.0115, 0.5686], ["C", "2a", 0.3256, 0.5138, 0.1119], ["C", "2a", 0.3855, 0.6727, 0.9837], ["C", "2a", 0.3672, 0.9095, 0.5033], ["C", "2a", 0.4084, 0.469, 0.2296], ["C", "2a", 0.404, 0.033, 0.6873], ["H", "2a", 0.0064, 0.1799, 0.5667], ["H", "2a", 0.0802, 0.2991, 0.832], ["H", "2a", 0.102, 0.6812, 0.959], ["H", "2a", 0.2403, 0.6682, 0.6371], ["H", "2a", 0.3072, 0.8872, 0.1441], ["H", "2a", 0.3255, 0.1207, 0.717], ["H", "2a", 0.5122, 0.7607, 0.9855], ["H", "2a", 0.4644, 0.3377, 0.4607], ["H", "2a", 0.5003, 0.6126, 0.9241], ["O", "2a", 0.0717, 0.4748, 0.7717], ["O", "2a", 0.1646, 0.4574, 0.0345], ["O", "2a", 0.2878, 0.8225, 0.3097], ["O", "2a", 0.4494, 0.6261, 0.0985], ["Br", "2a", 0.2318, 0.3123, 0.2495]], "relaxed_in": "r²SCAN+rVV10", "starting_structure": "a measured one from the Crystallography Open Database"}, "ground_state": {"method": "r²SCAN+rVV10", "program": "dft", "energy_above_hull_meV_per_atom": 308, "magnetic_order": "none"}, "notes_on_the_results": {"notes": ["Electrons, whose edge lies at Γ: 2.54 mₑ along a, 18.7 along b and 72 normal to the ab plane, with a harmonic mean of 6.50. Their density-of-states mass, with all bands and valleys, is 6.86 mₑ. At the edge's own wavevector, the next band lies 0.07 eV higher. Among the states within 0.1 eV of the edge, that vertical distance falls to zero.", "The valence band comes within 0.02 eV of its top at Γ too.", "Holes, whose edge lies at the zone-boundary point k = (0, 0, 0.5): 2.94 mₑ along a, 18.3 along b and 120 normal to the ab plane, with a harmonic mean of 7.45. Their band comes within 0.02 eV of that edge at Γ, where the gap counts as direct. Their density-of-states mass, with all bands and valleys, is 6.91 mₑ. At the edge's own wavevector, the next band lies 0.07 eV lower. Among the states within 0.1 eV of the edge, that vertical distance falls to zero.", "HSE06 puts the conduction bottom at zone-boundary point k = (0, 0, 0.5), so the electrons' masses may differ from these.", "The remaining notes are on the crystal's structure and ground state.", "Its volume ends 8% smaller than in the measured structure from which it began. The calculation leaves out thermal and zero-point expansion."], "on_the_method": {"known_error": "We have no test on crystals of molecules or on bands as narrow as its electrons' and holes', whose masses depend strongly on the functional, and whose real carriers often hop as small polarons."}}, "run_times": {"this_property": ["r²SCAN+rVV10 single point with band energies, 4 runs (50 atoms, 24 k-points): from 18 s (bands at 42 k-points) to 83 s (bands at 320 k-points) on 16 vCPUs (AMD EPYC), summing to 3.6 min.", "BoltzTraP2, band interpolation and Boltzmann transport (50 atoms, 4 bands, 125 irreducible k-points): 2 s on 4 vCPUs (Intel Xeon).", "Together these used 58 vCPU-minutes."]}}